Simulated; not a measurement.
{"formula": "PrCoIn5", "space_group": "P4/mmm", "property": "Bader charges", "method": {"name": "r²SCAN, with Bader's analysis of the density", "program": "our DFT code", "known_error": "In our tests on ten compounds of lanthanides with 4f in the core, our DFT code's charge on the lanthanide was 0.03 to 0.08 e higher than VASP's, and no other element's differed by more."}, "notes": ["Sites are numbered by element in the order of the structure's list, and are given only where an element's atoms differ by 0.05 e or more.", "A Bader charge is not an oxidation state: in a salt it's usually smaller, and in an alloy it also counts how the atoms share the space.", "Our own script averages the atoms' charges, and gives any maximum of the density on a bond between two like atoms of a non-metal or metalloid to those atoms.", "Electrons between the atoms, as in an electride, count as an atom's unless the density has a maximum there.", "The remaining notes are on the crystal's structure and ground state.", "Pr is calculated as trivalent, with its 4f electrons held in the core, so their moment and levels are left out. Its PAW file is pslibrary's, regenerated with an added f projector that was set by agreement with VASP.", "r²SCAN puts the magnetic metals Cr, Fe and Co too low in energy beside many of their compounds, so one that has been made can seem unstable, most of all where that element is among its competing phases."], "caution": "The crystal's structure or ground state is in some doubt; see the notes after the results.", "values": {"mean_charges_e": {"Pr": 1.22, "Co": -0.48, "In": -0.15}, "charges_of_unlike_sites_e": {"In1": -0.47, "In2": -0.07}, "mean_basin_volumes_Å3": {"Pr": 21.6, "Co": 16.1, "In": 24.6}}, "structure": {"cell": {"a": 4.597, "c": 7.59}, "sites": [["Pr", "1a", 0, 0, 0], ["Co", "1b", 0, 0, 0.5], ["In", "1c", 0.5, 0.5, 0], ["In", "4i", 0, 0.5, 0.3122]], "relaxed_in": "r²SCAN", "starting_structure": "a calculated one from the Materials Project"}, "ground_state": {"method": "r²SCAN", "program": "our DFT code", "energy_above_hull_meV_per_atom": 7, "magnetic_order_without_4f_moments": "antiferromagnetic", "kind_of_order_is_decided_in_this_method": false}, "notes_on_the_results": {"notes": ["The remaining notes are on the crystal's structure and ground state.", "The magnetic order is undecided, since the lowest states are too close to rank with confidence. Only some starts reach its moments, and DFT often gives such a metal moments that the real one lacks, so this one's may not be real."]}, "run_times": {"this_property": ["Our DFT code, r²SCAN single point with Bader charges (14 atoms, 288 k-points, spin-polarised): 53 s on 16 vCPUs (AMD EPYC)."]}}